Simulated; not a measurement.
{"formula": "B2S3", "space_group": "Cc", "property": "effective masses", "method": {"name": "r²SCAN without spin–orbit coupling or phonons, as the bare bands' conductivity masses, averaged over each edge's carriers at 300 K", "program": "The DFT code and BoltzTraP2 26.3.1", "known_error": "In our tests against HSE06 with spin–orbit coupling, r²SCAN's mean masses were 8% off for the electrons of 12 semiconductors and 13% off for the holes of nine, which were mostly too light."}, "notes": ["A carrier's mass is the harmonic mean over directions.", "The distance to the next band is the least at one k-point, among the states within 0.1 eV of the edge.", "Coordinates of k are in the reciprocal axes of the conventional cell.", "The remaining notes are on the crystal's structure and ground state.", "The gap in r²SCAN is typically 20 to 30% too narrow, by our tests."], "structure": {"cell": {"a": 9.799, "b": 5.571, "c": 6.067, "beta": 120.64}, "sites": [["B", "4a", 0, 0.0605, 0], ["B", "4a", 0.1638, 0.4063, 0.4905], ["S", "4a", 0.0453, 0.4024, 0.1119], ["S", "4a", 0.1914, 0.1027, 0.6319], ["S", "4a", 0.3693, 0.431, 0.1253]], "relaxed_in": "r²SCAN", "starting_structure": "a calculated one from the Open Quantum Materials Database"}, "values": {"electron_mass_mₑ": 0.72, "electron_masses_by_direction_mₑ": {"at 10° from the normal to the ab plane": 0.55, "along b": 0.73, "at 10° from a": 1.0}, "electron_density_of_states_mass_mₑ": 1.6, "effective_density_of_conduction_states_at_300_K_per_cm3": 5e+19, "conduction_bottom_at": "near k = (0.16, 0, −0.34)", "distance_to_the_next_conduction_band_eV": 0.16, "hole_mass_mₑ": 1.1, "hole_masses_by_direction_mₑ": {"at 12° from the normal to the ab plane": 0.53, "at 12° from a": 1.6, "along b": 3.2}, "hole_density_of_states_mass_mₑ": 2.1, "effective_density_of_valence_states_at_300_K_per_cm3": 7.8e+19, "valence_top_at": "near k = (0, 0.21, 0)", "distance_to_the_next_valence_band_eV": 0.56}, "ground_state": {"method": "r²SCAN", "program": "dft", "energy_above_hull_meV_per_atom": 80, "magnetic_order": "none"}, "notes_on_the_results": {"notes": ["The remaining notes are on the crystal's structure and ground state.", "The crystal lies 80 meV per atom above another structure of this formula, one from our own calculations in space group Cm, whose strongest bonds, judged by their lengths, form layers.", "Another structure of this formula, a measured one (COD 1510827) in space group P2_1/c, whose strongest bonds, judged by their lengths, form layers, lies 73 meV per atom below the crystal."]}, "run_times": {"this_property": ["r²SCAN single point with band energies, 2 runs (10 atoms, 4×4×4 k-mesh): 8 s (bands at 1 k-point) and 21 s (bands at 114 k-points) on 4 vCPUs (AMD EPYC).", "r²SCAN single point with band energies, 4 runs (10 atoms, 4×4×4 k-mesh): from 8 s to 11 s (both of those: bands at 320 k-points) on 16 vCPUs (AMD EPYC), summing to 41 s.", "BoltzTraP2, band interpolation and Boltzmann transport (10 atoms, 3 bands, 622 irreducible k-points): 8 s on 4 vCPUs (Intel Xeon).", "Together these used 13 vCPU-minutes."]}}